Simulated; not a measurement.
{"reaction": "RhCp(CO)(PF3) → RhCp(PF3) + CO", "what": "Loss of CO from carbonyl(cyclopentadienyl)(trifluorophosphine)rhodium as a neutral molecule, in the gas", "ligands": {"Cp": "cyclopentadienyl", "CO": "carbonyl", "PF3": "trifluorophosphine"}, "about": "Each species is calculated as one uncharged molecule in vacuum, in its lowest form found, whatever its form in a real solid, liquid or vapour. Molecules are chosen to fill series, and some have never been made.", "series": ["Loss of CO from MCp(CO)(PF3) as a neutral molecule, in the gas", "Loss of CO from RhCp(CO)Z (Z neutral) as a neutral molecule, in the gas"], "method": {"program": "The DFT code, in Gaussian basis sets, with all electrons and scalar relativity (X2C).", "structures": "Shapes, conformers and spins were searched with the learned potential OrbMol-v2. The lowest few of each spin were then relaxed in PBE0-D3(BJ), which also gave the harmonic vibrations. That used x2c-TZVPPall on C and H, and the energies' basis on other atoms.", "energies": "Single points on those structures, each with a search for lower electronic states, in x2c-TZVPPall (quadruple zeta from K on) with added diffuse functions, and with no counterpoise correction. Open shells are unrestricted, and so is a singlet where that lowers it. Each species has the spin that is lowest in ωB97M-V, which is the main method. ωB97M(2) is a double hybrid. Its second-order term can fail badly for a partly filled d shell, above all in the first row.", "CCSD(T)": "On restricted Hartree–Fock orbitals, in x2c-TZVPPall, plus MP2's change on going to x2c-QZVPPall with added diffuse functions. Hf to Hg instead have cc-pwCVTZ-PP and cc-pwCVQZ-PP, with core potentials. The valence is correlated, with any shells just under it, and the rest is frozen. It isn't extrapolated to a complete basis.", "thermal_terms": "An ideal gas at 1 bar, of rigid rotors with PBE0-D3(BJ)'s unscaled harmonic vibrations. The entropy of modes under about 100 cm⁻¹ is damped by Grimme's formula. Only one conformer counts, so entropies and free energies of floppy molecules are rough. All the methods share these terms, and the spin–orbit shift.", "charges_and_bond_orders": "Intrinsic charges and spin populations come from the DFT code's own form of intrinsic atomic orbitals, and bond orders are Wiberg–Mayer indices in similar orbitals.", "spin_orbit_coupling": "Its shift is that of self-consistent two-component PBE0, in a triple-zeta basis with spin–orbit core potentials on heavy atoms. A light degenerate radical has its first-order lowering instead, and a free F, Cl or Br atom has its hydride's shift plus that lowering (an atom's from the DFT code's built-in PBE atom)."}, "check_against_measurements": "This reaction counts as unchecked, as the check had too few cases like it. On 25 measured binding enthalpies of neutral ligands (mostly CO on transition metals, and amines and ethers on group 13), ωB97M-V is off by a mean of 13 kJ/mol (12%), and misses the marks that were set beforehand.", "check_of_the_search": "Of 139 random reactions that were searched again, with 2.5 times the effort and other random starts, 0 of 263 species and 2 of 32 saddles came out over 4 kJ/mol lower. The largest fall in a barrier was 41 kJ/mol (13%). The reaction enthalpies moved by a mean of 0.1 kJ/mol (0.04%). That leaves out 1 whose repeat hadn't ended.", "doubts": ["Some of these results are doubtful; see the notes after them."], "products_less_reactants": {"enthalpy_at_298_K_kJ_per_mol": {"ωB97M-V": 218.8, "PBE0-D3(BJ)": 248.8, "r²SCAN-D4": 263.4, "ωB97M(2)": 244.9, "CCSD(T)": 236.7}, "agreement": "The 5 values agree on its sign. They span 45 kJ/mol, or 20% of ωB97M-V's.", "its_parts_kJ_per_mol": {"ωB97M-V electronic energy": 229.0, "spin–orbit shift": -1.0, "PBE0-D3(BJ) zero-point energy": -13.0, "heating to 298 K": 3.8}, "PBE0-D3(BJ)_entropy_at_298_K_J_per_mol_K": 158, "ωB97M-V_Gibbs_energy_at_1_bar_kJ_per_mol": {"298 K": 172, "500 K": 139, "700 K": 106}, "D3(BJ)_dispersion's_part_of_PBE0's_value_kJ_per_mol": 10.0}, "the_broken_bond_in_PBE0-D3(BJ)": {"ligand": "CO", "distances_Å": {"Rh–C": 1.845}, "bond_order": 1.04, "relaxed_force_constant_N_per_m": 343, "ligand's_intrinsic_charge_e": -0.11, "ligand's_Bader_charge_e": -0.15, "electronic_energy_to_part_the_unrelaxed_fragments_kJ_per_mol": 265, "their_relaxation_afterwards_kJ_per_mol": {"the rest": -4, "the ligand": -2}}, "ceilings_on_the_rate": {"method": "A rough ceiling, as no path was searched: the equilibrium constant, times the rate at which the two products would rejoin if every collision of hard spheres 5 Å across did so, and at most kT/h. A barrier to rejoining, a change of spin or the need to line up makes the real rate lower, perhaps by powers of ten. It's the forward rate alone, in the high-pressure limit, so a small molecule at a reactor's pressure can be far slower, and a surface far faster. The rates aren't checked against measurements, and an error of 10 kJ/mol changes one 8-fold at 300 °C. The methods share their entropies, whose error can be tenfold too, and isn't in the spread.", "200 °C": {"log10_of_the_rate_per_s": {"ωB97M-V": -5.9, "PBE0-D3(BJ)": -9.2, "r²SCAN-D4": -10.9, "ωB97M(2)": -8.8, "CCSD(T)": -7.9}, "spread_across_methods_in_powers_of_ten": 4.9, "in_ωB97M-V": {"set_by": "the products' parting", "ΔH_kJ_per_mol": 218, "log10_of_the_prefactor_of_exp(−ΔH/RT)_per_s": 18.2}}, "300 °C": {"log10_of_the_rate_per_s": {"ωB97M-V": -1.7, "PBE0-D3(BJ)": -4.5, "r²SCAN-D4": -5.8, "ωB97M(2)": -4.1, "CCSD(T)": -3.4}, "spread_across_methods_in_powers_of_ten": 4.1, "in_ωB97M-V": {"set_by": "the products' parting", "ΔH_kJ_per_mol": 218, "log10_of_the_prefactor_of_exp(−ΔH/RT)_per_s": 18.1}}, "400 °C": {"log10_of_the_rate_per_s": {"ωB97M-V": 1.2, "PBE0-D3(BJ)": -1.1, "r²SCAN-D4": -2.3, "ωB97M(2)": -0.8, "CCSD(T)": -0.2}, "spread_across_methods_in_powers_of_ten": 3.5, "in_ωB97M-V": {"set_by": "the products' parting", "ΔH_kJ_per_mol": 217, "log10_of_the_prefactor_of_exp(−ΔH/RT)_per_s": 18.0}}}, "species": [{"species": "RhCp(CO)(PF3)", "name": "carbonyl(cyclopentadienyl)(trifluorophosphine)rhodium", "formula": "C6H5F3OPRh", "spin": "singlet", "spins_tried": ["singlet", "triplet"], "starts_relaxed": {"by the learned potential": 30, "by DFT, until clearly higher": 6}, "in_PBE0-D3(BJ)": {"bonds_to_the_centre": [{"ligand": "Cp", "count": 1, "binds": "by 5 of its 5 possible donor atoms", "distances_Å": {"Rh–C": [2.217, 2.261, 2.267, 2.285, 2.286]}, "sum_of_those_bonds'_orders": 0.96, "ligand's_intrinsic_charge_e": -0.37}, {"ligand": "CO", "count": 1, "distances_Å": {"Rh–C": 1.845}, "bond_order": 1.04, "relaxed_force_constant_N_per_m": 343, "ligand's_intrinsic_charge_e": -0.11}, {"ligand": "PF3", "count": 1, "distances_Å": {"Rh–P": 2.127}, "bond_order": 0.89, "relaxed_force_constant_N_per_m": 282, "ligand's_intrinsic_charge_e": 0.12}], "angles_degrees": {"C–Rh–Cp": [136], "C–Rh–P": [90], "Cp–Rh–P": [134]}, "centre's_charge_e": {"intrinsic": 0.36, "Bader": 0.26}, "dipole_moment_D": 2.97, "highest_filled_level_eV": -6.15, "orbital_gap_eV": 4.89, "zero_point_energy_kJ_per_mol": 272.6, "entropy_at_298_K_J_per_mol_K": 462, "strongest_harmonic_infrared_bands_[cm⁻¹,km/mol]": [[810, 75], [871, 236], [888, 302], [902, 293], [2112, 866]], "atoms_Å": "Rh 0.000 0.000 0.000; C 0.525 -1.209 1.783; C 1.487 -1.548 0.784; C 2.181 -0.370 0.465; C 1.707 0.685 1.325; C 0.717 0.155 2.166; H -0.164 -1.898 2.249; H 1.617 -2.516 0.328; H 2.960 -0.271 -0.274; H 2.072 1.700 1.330; H 0.167 0.685 2.926; C -0.080 1.107 -1.474; O -0.125 1.793 -2.385; F -2.354 -2.094 -0.561; P -2.019 -0.583 -0.328; F -3.079 -0.348 0.800; F -2.835 0.005 -1.518"}}, {"species": "RhCp(PF3)", "name": "(cyclopentadienyl)(trifluorophosphine)rhodium", "formula": "C5H5F3PRh", "spin": "singlet", "spins_tried": ["singlet", "triplet"], "electronic_energies_of_other_low_spins_over_this_one_kJ_per_mol": {"triplet": {"ωB97M-V": 5.7, "PBE0-D3(BJ)": -0.5, "r²SCAN-D4": -2.4, "ωB97M(2)": 14.4}}, "starts_relaxed": {"by the learned potential": 82, "by DFT, until clearly higher": 2}, "in_PBE0-D3(BJ)": {"bonds_to_the_centre": [{"ligand": "Cp", "count": 1, "binds": "by 5 of its 5 possible donor atoms", "distances_Å": {"Rh–C": [2.121, 2.257, 2.257, 2.3, 2.303]}, "sum_of_those_bonds'_orders": 1.36, "ligand's_intrinsic_charge_e": -0.33}, {"ligand": "PF3", "count": 1, "distances_Å": {"Rh–P": 2.113}, "bond_order": 1.01, "relaxed_force_constant_N_per_m": 264, "ligand's_intrinsic_charge_e": 0.05}], "angles_degrees": {"Cp–Rh–P": [136]}, "centre's_charge_e": {"intrinsic": 0.28, "Bader": 0.17}, "dipole_moment_D": 2.8, "highest_filled_level_eV": -5.54, "orbital_gap_eV": 2.9, "zero_point_energy_kJ_per_mol": 246.3, "entropy_at_298_K_J_per_mol_K": 422, "strongest_harmonic_infrared_bands_[cm⁻¹,km/mol]": [[532, 104], [788, 59], [849, 119], [871, 192], [882, 605]], "atoms_Å": "Rh 0.000 0.000 0.000; C -1.160 -1.015 1.649; C -1.608 -1.345 0.321; C -0.600 -2.153 -0.319; C 0.499 -2.181 0.544; C 0.155 -1.478 1.755; H -1.722 -0.479 2.396; H -2.596 -1.157 -0.069; H -0.674 -2.610 -1.292; H 1.448 -2.656 0.349; H 0.808 -1.348 2.605; F -0.086 2.751 -1.617; P -0.924 1.507 -1.158; F -2.174 2.285 -0.610; F -1.567 1.164 -2.550"}}, {"species": "CO", "name": "carbon monoxide", "formula": "CO", "smiles": "[C-]#[O+]", "spin": "singlet"}], "notes_on_the_results": {"doubts": ["The DFT code warned of RhCp(PF3) in r²SCAN-D4 (changed spin), so that method's value is less sure.", "The methods disagree on the spin of RhCp(PF3): the triplet is lower in r²SCAN-D4. Every value is for the singlet."]}, "run_times": ["search over shapes, conformers and spins, with the learned potential OrbMol-v2, 3 runs (2 to 17 atoms): 11 to 134 s each on 4 vCPUs (AMD EPYC, Intel Xeon).", "PBE0-D3(BJ) relaxations and vibrations, in the DFT code, 2 runs (15 to 17 atoms): 814 to 1,982 s each on 8 vCPUs (AMD EPYC).", "single points in four functionals, with PBE0's charges and bond orders, in the DFT code, 3 runs (15 to 17 atoms): 259 to 624 s each on 8 vCPUs (AMD EPYC).", "PBE0-D3(BJ) relaxations and vibrations, in the DFT code (2 atoms): 6 s on 4 vCPUs (AMD EPYC).", "single points in four functionals, with PBE0's charges and bond orders, in the DFT code (2 atoms): 9 s on 4 vCPUs (AMD EPYC).", "PBE0 single points without and with spin–orbit coupling, in the DFT code, 2 runs (15 to 17 atoms): 28 to 193 s each on 8 vCPUs (AMD EPYC).", "CCSD(T) in a triple-zeta basis, and MP2 in a quadruple-zeta one, in the DFT code (17 atoms): 27 s on one H200.", "CCSD(T) in a triple-zeta basis, and MP2 in a quadruple-zeta one, in the DFT code (15 atoms): 734 s on 16 vCPUs (AMD EPYC).", "PBE0 single points without and with spin–orbit coupling, in the DFT code (2 atoms): 3 s on 4 vCPUs (AMD EPYC).", "CCSD(T) in a triple-zeta basis, and MP2 in a quadruple-zeta one, in the DFT code (2 atoms): 3 s on 4 vCPUs (AMD EPYC).", "PBE0-D3(BJ) single points of the two unrelaxed fragments, in the DFT code (15 atoms): 66 s on 8 vCPUs (AMD EPYC)."]}